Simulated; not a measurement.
{"material": "amorphous Si oxynitride with 67% N", "nominal_atomic_percent": {"N": 40.18, "O": 19.79, "Si": 40.03}, "how_its_cells_were_made": "The learned potential PET-MAD-S 1.6 cooled 6 melts of about 100 atoms (starting temperature 3700 to 4400 K) at 82 to 96 K/ps, with its pressure corrected to DFT's, to 45% of their starting temperature, and then to 300 K in a few ps. VASP, in r²SCAN+rVV10 without spin, then relaxed each glass's atoms and volume at 0 K. Springs kept the hot anions from pairing. So fast a quench leaves more disorder than a real glass has, and the composition may really crystallise or unmix.", "cell": "Number 5 of 6. One cell's values scatter about the glass's.", "atoms_in_the_cell": {"N": 42, "O": 19, "Si": 41}, "structure": {"method": "A learned potential's quench, last relaxed in r²SCAN+rVV10 by our DFT code.", "cubic_cell_side_angstrom": 10.925, "positions_angstrom": {"N": [[0.41, 0.3, 6.2], [10.78, 0.41, 0.28], [9.57, 10.85, 4.59], [8.16, 5.15, 10.54], [9.75, 7.87, 7.32], [8.05, 7.02, 3.08], [7.09, 0.81, 3.07], [0.24, 8.36, 5.08], [9.86, 2.91, 10.73], [1.73, 8.05, 7.46], [1.77, 4.2, 4.53], [8.81, 0.18, 8.75], [8.15, 5.78, 8.02], [2.28, 10.68, 8.29], [4.3, 9.01, 7.77], [2.05, 8.07, 10.21], [10.2, 5.23, 3.31], [2.96, 7.03, 5.19], [5.91, 5.16, 1.17], [4.34, 1.14, 7.22], [7.99, 6.61, 5.41], [4.58, 6.71, 7.35], [5.89, 2.23, 5.05], [10.43, 6.82, 9.67], [10.87, 2.55, 4.66], [7.43, 2.87, 0.98], [5.13, 4.98, 5.32], [9.49, 1.38, 2.2], [0.06, 9.59, 9.12], [9.01, 9.55, 2.31], [4.46, 0.2, 3.49], [0.21, 1.56, 8.74], [7.47, 4.35, 3.65], [7.82, 2.99, 8.81], [1.49, 7.11, 2.83], [7.08, 8.47, 7.44], [6.06, 7.22, 9.7], [0.72, 3.2, 1.92], [1.68, 9.92, 3.84], [7.03, 0.56, 7.16], [5.27, 3.13, 2.64], [7.33, 7.75, 0.77]], "O": [[4.01, 5.71, 2.99], [3.19, 4.26, 1.02], [1.45, 3.54, 10.19], [9.18, 2.02, 6.61], [8.03, 0.23, 0.53], [0.59, 5.98, 6.21], [5.54, 7.5, 4.29], [2.47, 1.5, 4.51], [7.33, 9.31, 4.44], [5.59, 4.34, 7.98], [2.95, 4.81, 6.85], [10.35, 4.39, 8.7], [10.05, 7.28, 1.39], [7.43, 3.92, 6.26], [3.27, 10.1, 5.77], [0.91, 5.67, 0.75], [1.77, 2.41, 6.87], [8.56, 8.7, 9.67], [6.41, 9.89, 9.53]], "Si": [[0.93, 6.98, 10.55], [6.72, 3.93, 2.11], [0.23, 10.08, 4.92], [1.64, 8.17, 4.04], [7.41, 10.13, 8.19], [5.55, 7.86, 8.15], [6.42, 3.86, 4.98], [4.46, 4.54, 1.97], [9.32, 5.56, 9.26], [8.61, 7.96, 1.84], [4.47, 6.3, 4.41], [8.23, 3.41, 10.5], [8.21, 7.18, 6.99], [0.3, 3.81, 3.57], [10.07, 1.3, 5.48], [7.84, 1.4, 1.68], [3.34, 7.82, 6.88], [5.7, 1.27, 6.41], [5.48, 1.47, 3.5], [10.38, 0.21, 9.51], [1.61, 2.6, 5.26], [1.28, 0.96, 7.53], [8.19, 10.44, 3.65], [3.06, 10.91, 4.31], [0.32, 7.56, 6.56], [7.02, 8.54, 10.25], [10.57, 2.04, 1.11], [9.93, 8.31, 8.95], [7.15, 7.72, 4.35], [0.14, 6.42, 2.33], [3.7, 10.56, 7.33], [0.05, 3.09, 9.45], [1.63, 4.1, 0.77], [4.57, 5.09, 6.95], [9.51, 10.79, 1.27], [6.75, 6.2, 0.08], [1.7, 9.13, 8.87], [8.27, 1.55, 7.87], [2.01, 5.44, 5.66], [8.58, 5.67, 3.95], [7.24, 4.31, 7.81]]}}, "density": {"method": "The volume that VASP's r²SCAN+rVV10 gave after the learned potential's quench.", "known_error": "It was 4% from the measured density (root mean square) in 45 oxide glasses and dense films.", "g_per_cm3": 2.6}, "thermal_conductivity": {"method": "Calculated by the harmonic theory of Allen and Feldman, in r²SCAN+rVV10 without spin, by our plane-wave PAW DFT code. That relaxed the cell's atoms again at its volume, to 0.003 eV/Å, and found its force constants by perturbation theory, at 500 eV and Γ. They were interpolated to 4×4×4 wavevectors, with the long-ranged forces of the Born charges. A mode's diffusivity sums its couplings to the others by the heat flux, and we gave that sum's delta function a Gaussian's standard deviation of 1.7 meV, which is four spacings of the lower half of the modes. The modes have Bose–Einstein statistics, and the structure is frozen at every temperature. Anharmonicity, the long free paths of sound waves, any electrons' heat and a film's interfaces are left out.", "known_error": "It usually reads low, and it failed its check on films. For about 55 bulk oxide glasses at room temperature, it gave a median 0.8 of the measured value, and 0.65 to 1.1 for eight in ten. About a quarter of those were measured as diffusivities, which we multiplied by our own heat capacities. For 19 oxide and nitride films the median was 0.8 too, but that range was 0.5 to 1.6, and it predicted the changes between one laboratory's films no better than assuming none. In–Zn and In–Ga–Zn oxides read 0.45 to 0.75, and no oxide of Hf or Zr could be checked. Other temperatures are nearly unchecked, and the cold values can be much lower still, as Si₃N₄'s was at 100 K.", "cautions": ["Some of these results are doubtful; see the notes after them."], "at_300_k_w_per_m_k": 1.03, "along_x_y_and_z_at_300_k_w_per_m_k": [0.983, 1.15, 0.95], "by_temperature_w_per_m_k": {"100 K": 0.392, "150 K": 0.619, "200 K": 0.794, "250 K": 0.927, "300 K": 1.03, "400 K": 1.17, "500 K": 1.26, "600 K": 1.31}, "notes_on_the_results": {"cautions": ["In this cell, halving or doubling the Gaussian changes the value at 100 K by 10%."]}}, "dielectric_response": {"method": "Perturbation theory in r²SCAN+rVV10 by our DFT code, on a shifted 2×2×2 mesh, with the ions' part from the harmonic modes at Γ. One soft mode can dominate that part in a cell.", "known_error": "These weren't themselves checked against measurements. In 356 oxide cells both constants were a median 2% above those of a method in VASP, whose static constant erred by about 25% against measured oxides. That one was 1.6 to 1.8 times too high for five of nine films with much La or Zr, and only 0.4 to 0.6 of the four highest measured constants, those of Nb₂O₅, SrTa₂O₆, LaLuO₃ and a bismuth borate.", "electronic_dielectric_constant": 3.25, "static_dielectric_constant": 6.31, "mean_born_charges_e": {"N": -2.22, "O": -1.86, "Si": 3.14}}, "run_times": ["r²SCAN+rVV10 relaxation, perturbation theory with a field and Allen–Feldman sums in our DFT code (102 atoms): 297 s on 16 vCPUs (AMD EPYC)."]}